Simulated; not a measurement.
{"formula": "Rb2Nd2NpS6", "space_group": "C2/m", "property": "effective masses", "method": {"name": "r²SCAN+rVV10 without spin–orbit coupling or phonons, as the bare bands' conductivity masses, averaged over each edge's carriers at 300 K", "program": "Our DFT code and BoltzTraP2 26.3.1 (and our DFT code for the ground state's spin–orbit coupling)"}, "notes": ["A carrier's mass is the harmonic mean over directions.", "The distance to the next band is the least at one k-point, among the states within 0.1 eV of the edge.", "Real 4f levels, which are left out, can lie within the gap, and then take the place of a band edge.", "The moments are held in their order, which a real crystal may have lost at 300 K. Another order, even of nearly the same energy, can halve or double a heavy mass.", "Values are capped at 50 mₑ. A heavier mass is only rough, and the interpolation's noise can make it far too light.", "In reality an actinide's 5f bands are much changed by spin–orbit coupling and by correlation, which are left out, so the figures for any edge that is made of them are only a rough guide.", "The remaining notes are on the crystal's structure and ground state.", "Nd is calculated as trivalent, with its 4f electrons held in the core, so their moment and levels are left out. Its PAW file is pslibrary's, regenerated with an added f projector that was set by agreement with VASP.", "A partly filled 5f shell has several states in r²SCAN, and a calculation can end in one that is up to 0.1 eV per atom above the lowest, with another gap and another ranking of the magnetic orders.", "The ground state's moments on neptunium are the spins alone, without the orbital moments that spin–orbit coupling brings. The real moments on neptunium, and their order, may be quite different, or they may vanish.", "r²SCAN puts the filled 5f levels of neptunium too high and the empty ones too low, so the real gap may be much wider than r²SCAN's.", "With spin–orbit coupling a gap in r²SCAN+rVV10 is usually too narrow, so it needn't be nearer the real one than the gap without.", "r²SCAN+rVV10 can choose the wrong magnetic order, or give one to a crystal that really has none."], "caution": "Some of these results are doubtful; see the notes after them.", "values": {"electron_mass_mₑ": 4.3, "electron_masses_by_direction_mₑ": {"along b": 1.9, "along a": 5.5, "normal to the ab plane": "over 50"}, "electron_density_of_states_mass_mₑ": 6.2, "effective_density_of_conduction_states_at_300_K_per_cm3": 3.8e+20, "distance_to_the_next_conduction_band_of_its_spin_eV": 0.01, "hole_mass_mₑ": 9.7, "hole_masses_by_direction_mₑ": {"along a": 3.5, "along b": 45, "normal to the ab plane": "over 50"}, "hole_density_of_states_mass_mₑ": 11, "effective_density_of_valence_states_at_300_K_per_cm3": 9e+20, "distance_to_the_next_valence_band_of_its_spin_eV": 0.0}, "structure": {"cell": {"a": 7.15, "b": 12.305, "c": 8.1, "beta": 107.44}, "sites": [["Rb", "4g", 0, 0.1705, 0], ["Nd", "4h", 0, 0.3342, 0.5], ["Np", "2c", 0, 0, 0.5], ["S", "4i", 0.251, 0, 0.3079], ["S", "8j", 0.2243, 0.1607, 0.6921]], "relaxed_in": "r²SCAN+rVV10", "starting_structure": "a calculated one from the Alexandria database"}, "ground_state": {"method": "r²SCAN+rVV10", "program": "Our DFT code, and our DFT code for spin–orbit coupling", "energy_above_hull_meV_per_atom": 22, "magnetic_order_without_4f_moments": "antiferromagnetic", "kind_of_order_is_decided_in_this_method": false}, "notes_on_the_results": {"notes": ["Electrons: 1.95 mₑ along b, 5.47 along a and 450 normal to the ab plane, with a harmonic mean of 4.31. Their density-of-states mass, with all bands and valleys, is 6.17 mₑ. At the edge's own wavevector, the next band of its spin lies 0.08 eV higher. Among the states within 0.1 eV of the edge, that vertical distance falls to about 0.01 eV.", "Holes: 3.51 mₑ along a, 45.3 along b and 310 normal to the ab plane, with a harmonic mean of 9.67. Their density-of-states mass, with all bands and valleys, is 10.9 mₑ. At the edge's own wavevector, the next band of its spin lies 0.06 eV lower. Among the states within 0.1 eV of the edge, that vertical distance falls to zero.", "The gap of these bands, 1.50 eV, is well under HSE06's, 2.94, so their edges may be other states than the real ones, or have other shapes.", "The magnetic cell is twice as large as the crystal's primitive cell. That folds the bands, so the next band can be the same one, brought from another wavevector.", "The remaining notes are on the crystal's structure and ground state.", "The magnetic order is undecided, since the lowest states are too close to rank with confidence. The spins lie 7.1 Å or more apart and hardly couple, so they would be paramagnetic at all but the lowest temperatures.", "The gap depends on the order: in r²SCAN+rVV10 and on the same k-points, another state, with a net moment of 3.0 μB per formula unit, has a gap that is 0.10 eV narrower.", "The earlier builds can't add it with PAW files that hold 4f electrons in the core. The runs started from the ground state's moments, but not from its filling of the f orbitals, and may have ended in another. The two runs' gaps are 1.42 eV with the coupling and 1.58 eV without it, and the gap that is given adds that change to the ground state's own. The run with the coupling was started afresh, and also from the state without it. The starts ended within 0.1 meV per atom of each other, and the first is given."], "on_the_method": {"known_error": "We have no test on magnets or on bands as narrow as its electrons' and holes', whose masses depend strongly on the functional, and whose real carriers often hop as small polarons."}}, "run_times": {"this_property": ["Our DFT code, r²SCAN+rVV10 single point with band energies, 4 runs (22 atoms, 72 k-points, spin-polarised): from 3.6 min (bands at 191 k-points) to 8.8 min (bands at 320 k-points) on 16 vCPUs, summing to 22 min.", "BoltzTraP2, band interpolation and Boltzmann transport (22 atoms, 14 bands, 186 irreducible k-points): 4 s on 4 vCPUs (AMD EPYC).", "Together these used 5.9 vCPU-hours."]}}